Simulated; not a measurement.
{"reaction": "In(dmamp)3 → In(dmamp)2 + dmamp", "what": "Loss of dmamp from tris(1-dimethylamino-2-methyl-2-propoxo)indium as a radical, in the gas", "ligands": {"dmamp": "1-dimethylamino-2-methyl-2-propoxo"}, "about": "Each species is calculated as one uncharged molecule in vacuum, in its lowest form found, whatever its form in a real solid, liquid or vapour. Molecules are chosen to fill series, and some have never been made.", "series": ["Loss of dmamp from M(dmamp)3 as a radical, in the gas", "Loss of X from InX3 as a radical, in the gas"], "method": {"program": "The DFT code, in Gaussian basis sets, with all electrons and scalar relativity (X2C).", "structures": "Shapes, conformers and spins were searched with the learned potential OrbMol-v2. The lowest few of each spin were then relaxed in PBE0-D3(BJ), which also gave the harmonic vibrations. That used x2c-TZVPPall on C and H, and the energies' basis on other atoms.", "energies": "Single points on those structures, each with a search for lower electronic states, in x2c-TZVPPall (quadruple zeta from K on) with added diffuse functions, and with no counterpoise correction. Open shells are unrestricted, and so is a singlet where that lowers it. Each species has the spin that is lowest in ωB97M-V, which is the main method. ωB97M(2) is a double hybrid.", "thermal_terms": "An ideal gas at 1 bar, of rigid rotors with PBE0-D3(BJ)'s unscaled harmonic vibrations. The entropy of modes under about 100 cm⁻¹ is damped by Grimme's formula. Only one conformer counts, so entropies and free energies of floppy molecules are rough. All the methods share these terms, and the spin–orbit shift.", "charges_and_bond_orders": "Intrinsic charges and spin populations come from the DFT code's own form of intrinsic atomic orbitals, and bond orders are Wiberg–Mayer indices in similar orbitals.", "spin_orbit_coupling": "Its shift is that of self-consistent two-component PBE0, in a triple-zeta basis with spin–orbit core potentials on heavy atoms. A light degenerate radical has its first-order lowering instead, and a free F, Cl or Br atom has its hydride's shift plus that lowering (an atom's from the DFT code's built-in PBE atom)."}, "check_against_measurements": "This reaction counts as unchecked, as the check had too few cases like it. On 36 measured main-group bond enthalpies (nearly all to H, halogens or alkyls, and none of them to Ga or In), ωB97M-V is off by a mean of 10 kJ/mol (3.1%), and passes the marks that were set beforehand.", "check_of_the_search": "Of 139 random reactions that were searched again, with 2.5 times the effort and other random starts, 0 of 263 species and 2 of 32 saddles came out over 4 kJ/mol lower. The largest fall in a barrier was 41 kJ/mol (13%). The reaction enthalpies moved by a mean of 0.1 kJ/mol (0.04%). That leaves out 1 whose repeat hadn't ended.", "products_less_reactants": {"enthalpy_at_298_K_kJ_per_mol": {"ωB97M-V": 364.3, "PBE0-D3(BJ)": 324.1, "r²SCAN-D4": 306.8, "ωB97M(2)": 365.2}, "agreement": "The 4 values agree on its sign. They span 58 kJ/mol, or 16% of ωB97M-V's.", "its_parts_kJ_per_mol": {"ωB97M-V electronic energy": 377.3, "spin–orbit shift": -0.1, "PBE0-D3(BJ) zero-point energy": -15.5, "heating to 298 K": 2.6}, "PBE0-D3(BJ)_entropy_at_298_K_J_per_mol_K": 249, "ωB97M-V_Gibbs_energy_at_1_bar_kJ_per_mol": {"298 K": 290, "500 K": 238, "700 K": 187}, "D3(BJ)_dispersion's_part_of_PBE0's_value_kJ_per_mol": 49.1}, "the_broken_bond_in_PBE0-D3(BJ)": {"ligand": "dmamp", "binds": "by 2 of its 2 possible donor atoms", "distances_Å": {"In–O": 2.049, "In–N": 2.551}, "sum_of_those_bonds'_orders": 0.85, "ligand's_intrinsic_charge_e": -0.37, "ligand's_Bader_charge_e": -0.62, "electronic_energy_to_part_the_unrelaxed_fragments_kJ_per_mol": 385, "their_relaxation_afterwards_kJ_per_mol": {"the rest": -11, "the ligand": -38}}, "ceilings_on_the_rate": {"method": "A rough ceiling, as no path was searched: the equilibrium constant, times the rate at which the two products would rejoin if every collision of hard spheres 5 Å across did so, and at most kT/h. A barrier to rejoining, a change of spin or the need to line up makes the real rate lower, perhaps by powers of ten. It's the forward rate alone, in the high-pressure limit, so a small molecule at a reactor's pressure can be far slower, and a surface far faster. The rates aren't checked against measurements, and an error of 10 kJ/mol changes one 8-fold at 300 °C. The methods share their entropies, whose error can be tenfold too, and isn't in the spread.", "200 °C": {"log10_of_the_rate_per_s": {"ωB97M-V": -17.5, "PBE0-D3(BJ)": -13.0, "r²SCAN-D4": -11.1, "ωB97M(2)": -17.6}, "spread_across_methods_in_powers_of_ten": 6.5, "in_ωB97M-V": {"set_by": "the products' parting", "ΔH_kJ_per_mol": 363, "log10_of_the_prefactor_of_exp(−ΔH/RT)_per_s": 22.6}}, "300 °C": {"log10_of_the_rate_per_s": {"ωB97M-V": -10.4, "PBE0-D3(BJ)": -6.8, "r²SCAN-D4": -5.2, "ωB97M(2)": -10.5}, "spread_across_methods_in_powers_of_ten": 5.3, "in_ωB97M-V": {"set_by": "the products' parting", "ΔH_kJ_per_mol": 362, "log10_of_the_prefactor_of_exp(−ΔH/RT)_per_s": 22.6}}, "400 °C": {"log10_of_the_rate_per_s": {"ωB97M-V": -5.5, "PBE0-D3(BJ)": -2.4, "r²SCAN-D4": -1.0, "ωB97M(2)": -5.6}, "spread_across_methods_in_powers_of_ten": 4.5, "in_ωB97M-V": {"set_by": "the products' parting", "ΔH_kJ_per_mol": 361, "log10_of_the_prefactor_of_exp(−ΔH/RT)_per_s": 22.5}}}, "species": [{"species": "In(dmamp)3", "name": "tris(1-dimethylamino-2-methyl-2-propoxo)indium", "formula": "C18H42InN3O3", "spin": "singlet", "starts_relaxed": {"by the learned potential": 32, "by DFT, until clearly higher": 3}, "in_PBE0-D3(BJ)": {"bonds_to_the_centre": [{"ligand": "dmamp", "count": 1, "binds": "by 2 of its 2 possible donor atoms", "distances_Å": {"In–O": 2.049, "In–N": 2.551}, "sum_of_those_bonds'_orders": 0.85, "ligand's_intrinsic_charge_e": -0.37}, {"ligand": "dmamp", "count": 1, "binds": "by 2 of its 2 possible donor atoms", "distances_Å": {"In–O": 2.078, "In–N": 2.478}, "sum_of_those_bonds'_orders": 0.84, "ligand's_intrinsic_charge_e": -0.38}, {"ligand": "dmamp", "count": 1, "binds": "by 2 of its 2 possible donor atoms", "distances_Å": {"In–O": 2.06, "In–N": 2.448}, "sum_of_those_bonds'_orders": 0.85, "ligand's_intrinsic_charge_e": -0.38}], "angles_degrees": {"N–In–N": [97, 107, 151], "N–In–O": [74, 75, 77, 80, 81, 95, 96, 105, 171], "O–In–O": [100, 106, 153]}, "centre's_charge_e": {"intrinsic": 1.13, "Bader": 1.87}, "dipole_moment_D": 3.1, "highest_filled_level_eV": -6.16, "orbital_gap_eV": 5.86, "zero_point_energy_kJ_per_mol": 1579.2, "entropy_at_298_K_J_per_mol_K": 797, "strongest_harmonic_infrared_bands_[cm⁻¹,km/mol]": [[1187, 130], [1239, 163], [2999, 378], [3037, 138], [3117, 142]], "atoms_Å": "In 0.000 0.000 0.000; O 1.077 -1.409 -1.027; C 1.814 -2.404 -0.407; C 1.869 -3.615 -1.338; C 3.247 -1.925 -0.164; C 1.112 -2.881 0.886; N 0.580 -1.802 1.710; C 1.552 -1.289 2.667; C -0.593 -2.223 2.462; H 0.858 -3.949 -1.576; H 2.418 -4.448 -0.889; H 2.363 -3.335 -2.269; H 3.726 -1.745 -1.127; H 3.260 -0.980 0.379; H 3.844 -2.654 0.391; H 1.774 -3.534 1.472; H 0.261 -3.486 0.568; H 1.819 -2.065 3.400; H 2.459 -0.969 2.166; H 1.113 -0.439 3.187; H -1.317 -2.686 1.795; H -1.045 -1.350 2.932; H -0.329 -2.958 3.237; O -0.581 1.216 -1.582; C -1.524 0.704 -2.458; C -2.147 1.860 -3.238; C -0.880 -0.269 -3.449; C -2.663 0.071 -1.640; N -2.236 -0.882 -0.601; C -2.179 -2.244 -1.121; C -3.186 -0.814 0.508; H -1.368 2.365 -3.812; H -2.586 2.586 -2.550; H -2.919 1.518 -3.932; H -0.211 0.293 -4.104; H -0.267 -1.007 -2.931; H -1.622 -0.775 -4.073; H -3.412 -0.406 -2.287; H -3.152 0.898 -1.122; H -1.438 -2.317 -1.911; H -1.893 -2.931 -0.325; H -3.158 -2.555 -1.510; H -4.214 -0.965 0.152; H -2.963 -1.585 1.242; H -3.104 0.155 0.998; O -0.642 0.934 1.720; C -0.519 2.320 1.754; C -0.147 2.739 3.176; C -1.855 2.975 1.396; C 0.518 2.840 0.708; N 1.550 1.864 0.344; C 2.179 2.227 -0.925; C 2.569 1.756 1.375; H -0.060 3.825 3.265; H 0.794 2.295 3.499; H -0.926 2.399 3.862; H -2.617 2.675 2.118; H -2.161 2.653 0.399; H -1.788 4.066 1.400; H -0.017 3.059 -0.215; H 0.987 3.767 1.066; H 2.905 1.459 -1.196; H 1.414 2.272 -1.696; H 2.698 3.192 -0.845; H 2.133 1.402 2.303; H 3.043 2.730 1.556; H 3.343 1.056 1.057"}}, {"species": "In(dmamp)2", "name": "bis(1-dimethylamino-2-methyl-2-propoxo)indium", "formula": "C12H28InN2O2", "spin": "doublet", "⟨S²⟩_in_ωB97M-V": 0.753, "starts_relaxed": {"by the learned potential": 32, "by DFT, until clearly higher": 3}, "in_PBE0-D3(BJ)": {"bonds_to_the_centre": [{"ligand": "dmamp", "count": 2, "binds": "by 2 of its 2 possible donor atoms", "distances_Å": {"In–O": 2.071, "In–N": 2.47}, "sum_of_those_bonds'_orders": 0.93, "ligand's_intrinsic_charge_e": -0.35}], "angles_degrees": {"N–In–N": [158], "N–In–O": [78, 88, 91], "O–In–O": [110]}, "centre's_charge_e": {"intrinsic": 0.7, "Bader": 1.21}, "centre's_intrinsic_spin_population": 0.73, "dipole_moment_D": 1.09, "highest_filled_level_eV": -4.72, "orbital_gap_eV": 2.65, "zero_point_energy_kJ_per_mol": 1049.6, "entropy_at_298_K_J_per_mol_K": 634, "strongest_harmonic_infrared_bands_[cm⁻¹,km/mol]": [[970, 95], [1235, 147], [3000, 330], [3042, 88], [3121, 135]], "atoms_Å": "In 0.000 0.000 0.000; O -0.823 0.172 -1.893; C -0.311 -0.692 -2.854; C -0.944 -2.079 -2.707; C -0.649 -0.138 -4.236; C 1.231 -0.729 -2.766; N 1.765 -0.979 -1.423; C 1.980 -2.397 -1.153; C 3.011 -0.254 -1.210; H -0.849 -2.445 -1.683; H -2.011 -2.000 -2.926; H -0.508 -2.810 -3.393; H -0.256 -0.769 -5.037; H -0.242 0.869 -4.346; H -1.733 -0.078 -4.344; H 1.647 -1.455 -3.477; H 1.572 0.263 -3.067; H 2.763 -2.798 -1.813; H 2.281 -2.528 -0.115; H 1.063 -2.957 -1.299; H 3.368 -0.431 -0.195; H 3.789 -0.580 -1.914; H 2.847 0.816 -1.337; O -0.346 -1.904 0.745; C -1.346 -2.033 1.698; C -0.788 -1.730 3.091; C -1.847 -3.476 1.678; C -2.559 -1.151 1.322; N -2.243 0.249 1.024; C -3.157 0.792 0.022; C -2.269 1.097 2.209; H -0.269 -0.770 3.103; H -1.562 -1.727 3.864; H -0.050 -2.492 3.345; H -2.645 -3.642 2.407; H -1.020 -4.147 1.912; H -2.220 -3.730 0.684; H -3.339 -1.205 2.095; H -2.969 -1.580 0.406; H -2.895 1.830 -0.182; H -3.052 0.236 -0.907; H -4.196 0.755 0.377; H -1.959 2.107 1.940; H -3.282 1.142 2.633; H -1.593 0.722 2.970"}}, {"species": "dmamp", "name": "1-dimethylamino-2-methyl-2-propoxyl radical", "formula": "C6H14NO", "smiles": "CN(C)CC(C)(C)[O]", "spin": "doublet", "⟨S²⟩_in_ωB97M-V": 0.758}], "run_times": ["search over shapes, conformers and spins, with the learned potential OrbMol-v2, 3 runs (22 to 67 atoms): 70 to 925 s each on 4 vCPUs (AMD EPYC).", "PBE0-D3(BJ) relaxations and vibrations, in the DFT code (67 atoms): 100 s on one H200.", "single points in four functionals, with PBE0's charges and bond orders, in the DFT code (67 atoms): 49 s on one H200.", "PBE0-D3(BJ) relaxations and vibrations, in the DFT code (45 atoms): 6,777 s on 16 vCPUs (AMD EPYC).", "single points in four functionals, with PBE0's charges and bond orders, in the DFT code (45 atoms): 666 s on 16 vCPUs (AMD EPYC).", "PBE0-D3(BJ) relaxations and vibrations, in the DFT code (22 atoms): 129 s on 8 vCPUs (AMD EPYC).", "single points in four functionals, with PBE0's charges and bond orders, in the DFT code (22 atoms): 93 s on 8 vCPUs (AMD EPYC).", "PBE0 single points without and with spin–orbit coupling, in the DFT code (67 atoms): 53 s on 32 vCPUs (AMD EPYC).", "PBE0 single points without and with spin–orbit coupling, in the DFT code (45 atoms): 354 s on 16 vCPUs (AMD EPYC).", "PBE0 single points without and with spin–orbit coupling, in the DFT code (22 atoms): 184 s on 8 vCPUs (Intel Xeon).", "PBE0-D3(BJ) single points of the two unrelaxed fragments, in the DFT code (45 atoms): 45 s on 16 vCPUs (AMD EPYC)."]}